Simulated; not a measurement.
{"step": "Ni(tmeda)Cl* → Ni(tmeda)* + Cl*", "abbreviations": {"tmeda": "tetramethylethylenediamine, C6H16N2"}, "face": "NiSi(111)", "about": "Part of a network of reactions for the thermal atomic layer deposition of NiSi on itself. The slab was cut from the crystal at rev-vdW-DF2's lattice (a = 5.156, b = 3.364, c = 5.600 Å), and is 8.2 Å thick, with its lowest 57% of atoms held and Ni and Si outermost. In rev-vdW-DF2 it had the lowest surface energy, by only 1 to 3%, of 39 endings of 9 low-index faces that aren't polar, each in its smallest cell, at chemical potentials midway between those of the film's equilibria with its two neighbouring solids. In rev-vdW-DF2's tests of this slab with Cl, CO and an adatom, a finer k-mesh than the energies' moved an energy of adsorption by up to 0.01 eV (0.8%), a wider cell (where the site was the same) by 0.009 eV (0.7%), and more held layers by 0.03 eV (2.3%), where the percentages are of those energies' mean size.", "method": "Plane-wave PAW DFT in our DFT code. rev-vdW-DF2 made the structures and vibrations, from starts that learned potentials proposed, and r²SCAN+rVV10, optB88-vdW and RPBE are single points on those structures. optB88-vdW is close kin to rev-vdW-DF2, so their agreement shows little, and RPBE has no dispersion, so it binds large fragments too weakly. A star marks what is adsorbed. Each fragment is alone in its cell on a clean face, where a film that grows is crowded and rough. Energies are electronic, with no zero-point energy unless they say so. The slab is Ni56Si64, with its lowest 68 atoms held, in a cell of 1.54 nm² by 27.5 Å, with a dipole correction. Its k-mesh is 2×2 shifted for structures and 3×3 shifted for energies, which are extrapolated from a Gaussian smearing of 0.2 eV. Each energy had a search for lower electronic states. rev-vdW-DF2's also tested for a magnet, and the other methods have spin only where it found one. Wavenumbers are with the slab held still, so by the reduced mass the stretch of a bond to one of its atoms is too low, by up to about half where that atom is much the lighter. Reactants and products are each at their lowest found, and apart, from runs that aren't among those timed here. Atoms count as bonded within 1.22 times the sum of their covalent radii plus 0.1 Å, and hollows of different stacking aren't told apart.", "search": "The learned potential PET-MAD began 18 scans and 40 guesses with the bonds half made, and refined the lowest, which it also tried at 24 other places. Another learned potential climbed from 32 copies of the lowest tops. DFT tried 2 of the lowest paths, and a lower one may exist. Moves between sites and conformers are taken to be faster than the step. One calculator jumped between all these structures, which is the likely cause of any warning on its trajectory's energy.", "known_errors": ["Against 15 barriers of small molecules on Ru, Rh, Ir and NiAl, derived from measurements (three are those of functionals that match molecular beams, one of them RPBE), the mean absolute error was 0.41 eV (46% of the mean size) in rev-vdW-DF2, 0.50 (55%) in r²SCAN+rVV10, 0.35 (39%) in optB88-vdW and 0.16 (18%) in RPBE. On average rev-vdW-DF2 put the 7 from the gas 0.56 eV (77%) too low, the 5 splittings on the surface 0.29 eV (31%) too low and the 3 recombinations 0.28 eV (22%) too high. In rev-vdW-DF2, 29 differences between them of over 0.2 eV (0.87 on average) were 58% off, and 86% had the right sign. So rev-vdW-DF2 missed our pass mark (0.2 eV and 25%, with differences under 50% off and 85% right in sign). RPBE met it. Trends between faces are barely tested. No measured case had a halogen, a precursor or a large ligand, or was on Mo or a silicide.", "In all 26 whole reactions that were checked against tabulated enthalpies (of metal halides, carbonyls and RuO₄), all four methods put the way from the gaseous precursor to the film too far uphill, by a mean 1.6 to 1.9 eV a molecule (47% to 57% of the mean size). Their spread doesn't show this error, and how it's shared among the steps is unknown.", "A random 162 steps were searched again on PET-MAD alone, about three times as hard and from another seed. In rev-vdW-DF2 its top was over 0.1 eV lower (about 14% of a typical barrier) in 24, and that much higher in 11. Only 10 of the lower ones were converged saddles that lead to the products, and those were at most 0.5 eV lower.", "As a test of the program alone, VASP made r²SCAN+rVV10 single points on the same structures for 1099 steps of smaller fragments without spin. Its barriers differed from our DFT code's by a mean 0.004 eV (0.6% of their mean size), and by at most 0.03."], "outcome": "On the lowest proposed path DFT found no saddle, and its start relaxed straight to the products. The top is no stationary point: DFT relaxed it with its reacting coordinates held where PET-MAD's path was highest, and with springs on any other bond within the adsorbate that was about to part.", "top_above_the_reactants_eV": {"rev-vdW-DF2": 0.23, "r²SCAN+rVV10": 0.31, "optB88-vdW": 0.22, "RPBE": 0.24, "range": "0.09 eV, 36% of their mean size (0.09 eV without RPBE)"}, "reaction_energy_eV": {"rev-vdW-DF2": -0.58, "r²SCAN+rVV10": -0.58, "optB88-vdW": -0.58, "RPBE": -0.65, "range": "0.07 eV, 12% of their mean size (0.00 eV without RPBE)", "signs": "agree"}, "rates": {"about": "By transition-state theory, at kT/h over the highest in free energy of the top and the two sides, with no tunnelling, diffusion or count of equivalent paths. Where two fragments meet, a constant is per site, and is to be multiplied by both coverages. The adsorbate's atoms vibrate harmonically on a rigid slab, with imaginary modes and those under 50 cm⁻¹ raised to that, which understates the entropy of what is loosely bound.", "°C": [200, 300, 400], "forward": {"rev-vdW-DF2_zero_point_change_to_the_top_eV": -0.01, "rev-vdW-DF2_prefactor_over_the_top_at_300_°C_per_s": "3.8e+12", "log10_rate_constant_per_s": {"rev-vdW-DF2": [10.2, 10.6, 10.9], "r²SCAN+rVV10": [9.3, 9.9, 10.3], "optB88-vdW": [10.3, 10.7, 11.0], "RPBE": [10.1, 10.5, 10.9], "range": [1.0, 0.8, 0.7], "range_without_RPBE": [1.0, 0.8, 0.7]}}, "backward": {"rev-vdW-DF2_zero_point_change_to_the_top_eV": 0.0, "rev-vdW-DF2_prefactor_over_the_top_at_300_°C_per_s": "3.0e+12", "log10_rate_constant_per_s": {"rev-vdW-DF2": [3.8, 5.3, 6.4], "r²SCAN+rVV10": [2.9, 4.6, 5.8], "optB88-vdW": [3.9, 5.4, 6.4], "RPBE": [3.0, 4.6, 5.8], "range": [1.0, 0.8, 0.6], "range_without_RPBE": [1.0, 0.8, 0.6]}}}, "in_rev-vdW-DF2": {"apart": {"Ni(tmeda)Cl*": "Ni to 2 Ni and 3 Si; N to 1 Si; Cl to 1 Si", "Ni(tmeda)*": "Ni to 2 Ni and 3 Si; N to 1 Si", "Cl*": "Cl to 1 Si"}, "along_the_path": {"top": {"eV_against_the_top_on_the_structures_mesh": 0.0, "parting_Ni1–Cl26_Å": 2.71, "bonded": "Ni to 1 Ni and 3 Si; N to 1 Si; Cl to 1 Si"}, "after": {"eV_against_the_top_on_the_structures_mesh": -0.35, "parting_Ni1–Cl26_Å": 3.75, "bonded": "Ni to 2 Ni and 3 Si; N to 1 Si; Cl to 1 Ni and 1 Si"}}, "at_the_top": {"bonds_to_the_slab_Å": {"Ni1–Si(s)": [2.29, 2.29, 2.51], "Ni1–Ni(s)": [2.65], "N6–Si(s)": [2.11], "Cl26–Si(s)": [2.17]}, "own_bonds_Å": {"C2–N6": 1.49, "N6–C7": 1.49, "N6–C11": 1.5, "C11–C14": 1.52, "Ni1–N17": 2.17, "C14–N17": 1.48, "N17–C18": 1.49, "N17–C22": 1.49}, "bader_charge_e": -0.66, "bader_charges_e": {"Ni1": 0.01, "C2": 0.27, "N6": -1.09, "C7": 0.27, "C11": 0.27, "C14": 0.29, "N17": -0.92, "C18": 0.28, "C22": 0.29, "Cl26": -0.72}, "work_function_eV": {"clean": 4.92, "with_it": 3.49}, "d_band_centre_of_the_bonded_atoms_when_clean_eV": -2.2, "largest_move_of_a_slab_atom_Å": 0.1, "wavenumbers_cm-1": "19i 61 63 95 111 126 145 154 163 170 184 215 226 233 270 280 302 304 310 324 343 352 444 453 469 495 518 781 802 844 956 971 992 1005 1051 1061 1078 1091 1118 1135 1166 1173 1214 1221 1272 1300 1333 1377 1385 1394 1410 1412 1418 1420 1428 1431 1440 1441 1445 1448 1455 1461 2842 2883 2887 2892 2918 2921 2926 2963 2996 3008 3009 3015 3035 3040 3060 3081", "structure_Å": "Ni1 0.00 0.00 0.80; C2 0.64 5.32 2.43; H3 0.60 5.49 3.52; H4 0.40 6.26 1.90; H5 1.64 4.98 2.14; N6 -0.36 4.28 2.07; C7 -1.68 4.74 2.58; H8 -2.49 4.08 2.24; H9 -1.66 4.78 3.68; H10 -1.88 5.75 2.19; C11 0.07 3.01 2.73; H12 0.45 3.27 3.73; H13 0.91 2.62 2.13; C14 -1.05 1.98 2.84; H15 -1.62 2.15 3.78; H16 -1.76 2.09 2.00; N17 -0.57 0.58 2.82; C18 -1.72 -0.25 3.24; H19 -2.57 -0.06 2.57; H20 -2.01 -0.01 4.28; H21 -1.45 -1.31 3.17; C22 0.52 0.44 3.82; H23 1.44 0.91 3.47; H24 0.21 0.90 4.78; H25 0.72 -0.62 3.99; Cl26 0.73 -2.25 2.12; Ni(s) 1.50 -0.36 -1.34; Si(s) 0.77 1.71 -0.52; Si(s) -2.01 -0.36 -0.23; Si(s) 0.90 -2.19 -0.04; Si(s) -0.33 3.91 -0.01"}}, "notes": ["Whatever has over nine atoms other than H is in a wider cell than the rest. Each energy is taken against its own cell's clean slab.", "Another path has a saddle in rev-vdW-DF2, at +0.10 eV from this top."], "run_times": ["a search for a fragment's poses with the learned potential PET-MAD (146 atoms): 1,647 s on 16 vCPUs (Intel Xeon).", "a search for a step's saddles with the learned potential PET-MAD (146 atoms): 1,753 s on 16 vCPUs (AMD EPYC).", "rev-vdW-DF2 search for a saddle and its ends in our DFT code, with the learned potential PET-MAD choosing the steps (146 atoms): 1,640 s on 16 vCPUs (AMD EPYC).", "rev-vdW-DF2 relaxation of a slab in our DFT code (120 atoms): 55 s on 16 vCPUs (AMD EPYC).", "rev-vdW-DF2 single point on a slab in our DFT code, with a search for lower electronic states, 2 runs (120 atoms): 36 to 471 s each on 16 vCPUs (AMD EPYC).", "r²SCAN+rVV10 single point on a slab in our DFT code, with a search for lower electronic states, 2 runs (120 to 146 atoms): 214 to 371 s each on 16 vCPUs (AMD EPYC).", "optB88-vdW single point on a slab in our DFT code, with a search for lower electronic states, 2 runs (120 to 146 atoms): 69 to 127 s each on 16 vCPUs (AMD EPYC).", "RPBE single point on a slab in our DFT code, with a search for lower electronic states, 2 runs (120 to 146 atoms): 54 to 68 s each on 16 vCPUs (AMD EPYC).", "searches for saddles and their ends with a learned potential, and not DFT (146 atoms): 29 s on one shared H100.", "a run of our DFT code that needed more memory (146 atoms): 950 s on 16 vCPUs (AMD EPYC).", "rev-vdW-DF2 single point on a slab in our DFT code, with a search for lower electronic states (146 atoms): 396 s on 32 vCPUs (AMD EPYC).", "rev-vdW-DF2 force constants of an adsorbate by finite differences in our DFT code, 5 runs (146 atoms): 831 to 1,324 s each on 16 vCPUs (AMD EPYC, Intel Xeon)."]}